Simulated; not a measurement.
{"formula": "CsBa2UO5", "space_group": "Immm", "property": "band gap", "method": {"name": "HSE06, without phonons or spin–orbit coupling", "program": "dft", "known_error": "We have no test on such magnets, and in our tests on four magnetic dioxides of actinides HSE06 missed the measured gap by 0.3 eV on average."}, "notes": ["Whether the gap is direct is judged in the zone of the magnetic cell, which is twice as large as the crystal's primitive cell and folds its bands.", "Spin–orbit coupling, which is left out, splits a partly filled f shell, and may change this gap markedly.", "The remaining notes are on the crystal's structure and ground state.", "The ground state's moments on uranium are the spins alone, without the orbital moments that spin–orbit coupling brings. The real moments on uranium, and their order, may be quite different, or they may vanish.", "r²SCAN+U can choose the wrong magnetic order, or give one to a crystal that really has none."], "caution": "The crystal's structure or ground state is in some doubt; see the notes after the results.", "values": {"band_gap_eV": 3.42, "gap_type": "indirect", "least_direct_gap_eV": 3.47, "band_gap_with_spin_orbit_eV": null, "sizes_of_the_largest_moments_within_atomic_spheres_μB": {"U": 0.88}}, "structure": {"cell": {"a": 4.435, "b": 6.722, "c": 12.256}, "sites": [["Cs", "2a", 0, 0, 0], ["Ba", "4j", 0.5, 0, 0.2735], ["U", "2c", 0.5, 0.5, 0], ["O", "2d", 0.5, 0, 0.5], ["O", "8l", 0, 0.2115, 0.3689]], "relaxed_in": "r²SCAN+U (U = 1 eV on uranium)", "starting_structure": "a calculated one from the Alexandria database"}, "ground_state": {"method": "r²SCAN+U", "program": "dft", "energy_above_hull_meV_per_atom": 0, "band_gap_eV": 2.28, "band_gap_with_spin_orbit_eV": 2.08, "magnetic_order": "antiferromagnetic"}, "notes_on_the_results": {"notes": ["HSE06 with spin–orbit coupling isn't set up here for magnets. The change that the coupling makes in r²SCAN+U would leave a gap of 3.22 eV, but what it does to this partly filled shell there needn't hold in HSE06.", "The remaining notes are on the crystal's structure and ground state.", "One compound that might be among its lowest competing phases, Ba₁₇U₁₁O₄₂ (from the Materials Project, space group P-1, with 70 atoms in its primitive cell), went uncalculated, so the energy above the hull may be too low."]}, "run_times": {"this_property": ["HSE06 single point with band energies, 2 runs (18 atoms, 3×3×3 k-mesh, bands at 5 k-points, spin-polarised): 5.3 min each on 16 vCPUs (AMD EPYC).", "PBEsol+U single point, 2 runs (18 atoms, 8 k-points, spin-polarised): 11 to 14 s each on 4 vCPUs.", "PBEsol+U search for the lowest filling of the orbitals (18 atoms, 8 k-points, spin-polarised, light settings): 7 s on 4 vCPUs (AMD EPYC).", "Together these used 2.9 vCPU-hours."]}}